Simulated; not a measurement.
{"formula": "FeF2", "space_group": "P4_2/mnm", "property": "the elastic constants, and the bulk, shear and Young's moduli, in HSE06", "method": {"name": "small strains in HSE06, starting from the crystal as relaxed in HSE06", "program": "dft", "run_in": "HSE06", "as_run": ["The DFT code strained the relaxed crystal in HSE06. Its stresses aren't corrected for its coarse k-mesh, since r²SCAN may not hold this insulator's state."], "in_general": "The crystal is relaxed in HSE06, with D3 dispersion if its ground state is in HSE06+D3 or has layers, chains or molecules, and strained slightly along each independent direction, in its magnetic order. Each cell's atoms are relaxed on a coarse k-mesh, and r²SCAN's change of stress on a fine one corrects for that, except in magnetic, correlated or nearly gapless insulators. The moduli are Hill's means at 0 K. The DFT code relaxes the crystal and each strained cell's atoms, and gives the stresses. Our own scripts combine them and fit the constants."}, "notes": ["The DFT code strained the relaxed crystal in HSE06. Its stresses aren't corrected for its coarse k-mesh, since r²SCAN may not hold this insulator's state."], "structure": {"cell": {"a": 4.721, "c": 3.313}, "sites": [["Fe", "2a", 0, 0, 0], ["F", "4f", 0.2994, 0.2994, 0]], "relaxed_in": "HSE06", "starting_structure": "a measured one from the Crystallography Open Database"}, "values": {"bulk_modulus_in_HSE06_in_GPa": 104, "shear_modulus_in_HSE06_in_GPa": 35, "Young's_modulus_in_HSE06_in_GPa": 95}, "notes_on_the_results": {"notes": ["Elastic constants in GPa (atoms relaxed under strains of about 1%, x along a and y in the plane of a and b): C₁₁ = 123, C₁₂ = 92.2, C₁₃ = 85.7, C₃₃ = 168, C₄₄ = 35.0, C₆₆ = 78.7.", "A polycrystal, by Hill's mean: bulk modulus 104 GPa, shear modulus 35.1 GPa, Young's modulus 94.5 GPa, Poisson's ratio 0.35."]}, "run_times": {"this_calculation": ["HSE06 relaxation in a fixed cell for the elastic constants, 5 runs (6 atoms, 64 k-points, spin-polarised): from 17 s (1 step) to 1.7 min (4 steps) on 16 vCPUs (AMD EPYC), summing to 5.3 min."]}}